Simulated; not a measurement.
{"material": "amorphous SiO₂/largely crystalline HfO₂ with an oxide layer of 50% Li and 50% Sn, at 3.6×10¹⁴ cations/cm²", "family": "thinner and thicker dipole layers between amorphous silica and largely crystalline hafnia", "design": {"dopant": "Sn", "codopant": "Li", "share": 50, "cations": 4}, "added_cations_1e14_per_cm2": {"Li": 1.81, "Sn": 1.81}, "method": "Learned potentials made this structure. NEP89 quenched the two films, and PET-MAD relaxed them, and then, with every mass set to 25 u, melted the middle of the stack at 5000 K, held it at 3200 K for 4.5 ps, cooled it to 1400 K in 9 ps and then to 100 K, and relaxed it. r²SCAN at 500 eV (PAW, Γ point, dipole correction) then relaxed it for up to 12 steps, towards 0.12 eV/Å. Atoms tagged 0 stayed where the potentials put them, and those tagged 2 moved as one body. The undoped stacks' and crystalline oxides' values were calculated beforehand in the DFT code, with the same PAW files. A threshold shift is the vacuum step of a blank, which is the same stack with a layer of HfO₂, less this stack's. The blank's layer has as many cations as this one. What HSE06 adds to the blank is taken from a blank with eight. No cell was tested for whether bonds still join the silica to the hafnia.", "check_against_measurements": "At this dose the method failed its check. With La, Al and Y, mean shifts from the blank were 0.165 V off, where predicting no shift gives 0.166, though the three came out in the measured order. From the stack with no layer, which wasn't the check's zero, they were 0.05 V off. The measured values were interpolated or scaled from other doses, and the other elements and quantities are unchecked at this one. No measured shift was compared for Li. No measured shift was compared for Sn.", "limits": "There is no silicon channel, gate metal or fixed charge, and the layer was put at the interface by hand. The potentials have no explicit long-range electrostatics. PET-MAD's energies favour large dipoles more than r²SCAN's do, so it probably exaggerates differences between layers. The slab's free faces can set its gap. The melt's height is fixed by an assumed volume for each oxide, which the added thickness mostly repeats.", "note": "This is one small glass. Its step scatters from glass to glass by 0.6 to 1.2 V, depending on the layer, so only the mean of many is a prediction. A state's shares are as the DFT code divides it among the atoms, and another division would give other shares.", "zero_of_the_shifts": "The blank only adds HfO₂ to HfO₂, which should shift nothing, yet its vacuum step lies 0.21 ± 0.05 V from that of the stack with no layer, for an unknown cause. So the zero of these shifts is unsure by about that much, and those from the blank were mostly more negative than the measured ones.", "threshold_shift_of_all_cells_V": {"mean": -0.306, "standard_error": 0.077, "cells": 124, "mean_from_the_stack_with_no_layer": -0.094}, "r2SCAN": {"vacuum_step_hafnia_less_silica_eV": -1.073, "slab_gap_eV": 3.38, "highest_filled_state_shares": {"Si": 0.05, "O": 0.93, "Hf": 0.0, "Sn": 0.0, "Li": 0.02}, "lowest_empty_state_shares": {"Si": 0.04, "O": 0.56, "Hf": 0.08, "Sn": 0.3, "Li": 0.01}, "threshold_shift_V": -0.885, "largest_force_left_eV_per_angstrom": 0.106, "dopants": {"Li": {"effective_coordination_number": 2.35, "oxygen_bond_angstrom": 1.853, "share_of_its_oxygens_on_Si": 1.0, "share_of_its_oxygens_on_Hf": 0.0}, "Sn": {"effective_coordination_number": 4.38, "oxygen_bond_angstrom": 1.996, "share_of_its_oxygens_on_Si": 0.44, "share_of_its_oxygens_on_Hf": 0.67}}, "Si_O_Si_bridges": 43, "oxygens_on_one_Si": 10, "O_O_bonds": 0}, "structure_from_the_learned_potentials": {"cell_angstrom": [10.5, 10.5, 27.0], "elements": "Si Si Si O Si O Si O O O O Si Si Si Si O O Si O Si Si O O Si O Si O O Si O O Si O Si O Si Si O Si Si Si O O O O O O O O Si O O O O Si O O O O O O O O O O O O O O O O O O Hf Hf O O O O O O O O O Hf O O O O O O O O Hf O O O Hf O Hf O O Hf O Hf Hf Hf O O O Hf O O Hf Hf O O Hf O O Hf Hf O O O Hf Hf O O Hf Hf O Hf O O O O Hf Hf O O Hf O O O O Sn O O Li Sn O Li", "tags": "101111000111011101011101101001101000010001110000010101001001000001010111211112112111222122212111221211221122222222112222112121111211212112121221111111111", "positions_angstrom": [[2.172, 9.055, 13.165], [4.583, 10.281, 5.977], [5.665, 5.598, 10.918], [8.929, 10.157, 12.332], [9.761, 8.847, 11.924], [8.392, 3.777, 9.921], [7.96, 3.932, 8.362], [3.571, 0.845, 5.219], [2.392, 4.998, 7.481], [2.978, 1.796, 13.818], [5.764, 6.585, 9.609], [8.487, 6.22, 11.66], [2.43, 1.911, 5.736], [3.754, 0.978, 12.689], [4.486, 2.926, 10.323], [2.984, 0.84, 9.694], [4.439, 0.126, 7.58], [2.871, 5.285, 10.939], [9.932, 1.533, 7.235], [0.312, 4.272, 12.359], [9.008, 2.541, 10.758], [4.24, 5.76, 11.8], [4.771, 2.489, 8.758], [5.648, 10.073, 14.658], [5.676, 4.028, 10.552], [3.667, 1.329, 8.381], [3.004, 6.292, 9.674], [2.744, 3.464, 5.308], [8.448, 7.494, 6.534], [8.838, 7.607, 12.397], [2.654, 10.33, 12.216], [3.612, 7.319, 6.264], [0.775, 8.645, 12.439], [7.721, 10.218, 5.795], [0.664, 5.128, 5.615], [2.115, 6.365, 8.312], [6.062, 6.389, 8.002], [10.454, 2.972, 11.369], [2.249, 4.91, 5.856], [8.604, 1.15, 8.089], [9.87, 1.815, 5.631], [3.097, 3.76, 10.464], [9.99, 8.714, 10.26], [8.779, 6.443, 10.066], [9.361, 3.34, 5.294], [0.924, 1.578, 5.166], [7.606, 2.42, 7.904], [9.434, 7.773, 7.812], [8.337, 8.736, 5.493], [9.857, 7.381, 9.299], [4.711, 6.505, 7.142], [4.545, 1.869, 11.571], [7.852, 10.403, 7.408], [7.985, 2.054, 11.916], [9.651, 4.77, 6.038], [9.295, 4.494, 7.61], [0.672, 6.513, 9.022], [6.132, 10.405, 5.45], [3.072, 6.178, 5.208], [9.392, 5.084, 12.342], [4.128, 8.732, 5.678], [7.008, 7.414, 7.227], [8.808, 6.131, 5.703], [6.715, 4.896, 7.992], [2.352, 7.602, 7.274], [4.879, 0.227, 15.976], [8.712, 0.802, 5.052], [0.676, 3.893, 13.865], [2.51, 1.845, 7.363], [8.972, 1.183, 9.706], [6.915, 5.924, 11.872], [1.455, 5.266, 11.705], [8.789, 1.704, 21.875], [3.057, 6.848, 17.926], [8.756, 10.312, 17.823], [7.763, 8.57, 17.184], [5.242, 3.608, 16.233], [8.759, 3.454, 19.92], [7.52, 3.376, 17.184], [2.032, 5.255, 17.514], [1.105, 8.69, 21.948], [4.902, 8.715, 18.206], [5.842, 8.511, 14.882], [4.039, 7.171, 16.223], [4.914, 5.192, 20.405], [8.793, 8.696, 21.884], [8.756, 10.443, 19.928], [1.833, 9.395, 14.69], [6.034, 3.445, 20.108], [3.544, 1.696, 21.887], [8.762, 6.954, 19.919], [4.437, 1.782, 18.134], [0.789, 6.948, 20.119], [3.701, 3.69, 17.541], [4.543, 5.374, 18.288], [5.84, 5.849, 14.601], [3.545, 8.687, 21.875], [7.503, 6.945, 21.501], [0.083, 3.152, 16.264], [10.169, 5.2, 20.406], [9.098, 5.37, 15.813], [9.931, 5.238, 18.328], [7.498, 3.449, 21.501], [3.51, 6.925, 19.927], [9.098, 6.886, 17.466], [3.642, 10.43, 17.708], [10.169, 8.695, 20.418], [3.504, 10.449, 19.93], [3.505, 3.436, 19.921], [3.543, 5.183, 21.881], [10.17, 1.697, 20.413], [1.102, 1.698, 21.943], [1.1, 5.198, 21.939], [7.501, 10.447, 21.509], [5.992, 7.736, 16.77], [2.05, 0.605, 16.688], [0.782, 3.447, 20.122], [2.254, 10.443, 21.518], [6.354, 8.693, 21.932], [0.783, 10.445, 20.135], [9.354, 3.38, 17.778], [7.155, 4.724, 15.611], [6.348, 5.196, 21.93], [2.325, 8.78, 17.837], [8.79, 5.204, 21.871], [0.908, 5.042, 15.685], [6.317, 1.888, 16.296], [0.336, 7.157, 16.297], [7.092, 0.809, 17.675], [2.253, 6.939, 21.511], [0.881, 9.144, 16.43], [9.873, 1.558, 18.357], [4.913, 1.697, 20.41], [10.063, 8.659, 18.276], [6.351, 1.702, 21.934], [2.288, 5.859, 14.565], [7.081, 0.377, 14.786], [4.921, 8.691, 20.408], [1.444, 1.919, 15.143], [6.028, 10.446, 20.124], [10.417, 1.317, 14.024], [2.253, 3.443, 21.509], [6.035, 6.942, 20.11], [2.51, 3.429, 15.98], [9.834, 10.309, 16.175], [7.485, 2.835, 14.712], [8.54, 1.324, 13.715], [7.091, 6.131, 17.162], [3.395, 8.01, 13.066], [7.76, 0.297, 11.049], [4.05, 6.588, 14.256], [4.976, 0.052, 13.29], [1.882, 10.302, 10.476]]}, "structure_after_r2SCAN": {"cell_angstrom": [10.5, 10.5, 27.0], "elements": "Si Si Si O Si O Si O O O O Si Si Si Si O O Si O Si Si O O Si O Si O O Si O O Si O Si O Si Si O Si Si Si O O O O O O O O Si O O O O Si O O O O O O O O O O O O O O O O O O Hf Hf O O O O O O O O O Hf O O O O O O O O Hf O O O Hf O Hf O O Hf O Hf Hf Hf O O O Hf O O Hf Hf O O Hf O O Hf Hf O O O Hf Hf O O Hf Hf O Hf O O O O Hf Hf O O Hf O O O O Sn O O Li Sn O Li", "tags": "101111000111011101011101101001101000010001110000010101001001000001010111211112112111222122212111221211221122222222112222112121111211212112121221111111111", "positions_angstrom": [[2.482, 9.035, 13.04], [4.583, 10.281, 5.977], [5.778, 5.636, 10.896], [9.226, 10.135, 12.338], [10.013, 8.809, 11.901], [8.432, 3.766, 9.91], [7.96, 3.932, 8.362], [3.571, 0.845, 5.219], [2.392, 4.998, 7.481], [3.358, 1.82, 13.747], [5.82, 6.633, 9.601], [8.615, 6.219, 11.667], [2.43, 1.911, 5.736], [4.059, 0.964, 12.602], [4.604, 2.964, 10.3], [2.976, 0.856, 9.688], [4.439, 0.126, 7.58], [2.969, 5.316, 10.919], [9.932, 1.533, 7.235], [0.444, 4.294, 12.273], [9.122, 2.551, 10.714], [4.355, 5.778, 11.771], [4.771, 2.489, 8.758], [6.015, 10.117, 14.509], [5.789, 4.076, 10.503], [3.667, 1.329, 8.381], [3.066, 6.296, 9.632], [2.744, 3.464, 5.308], [8.448, 7.494, 6.534], [9.104, 7.566, 12.407], [2.931, 10.351, 12.162], [3.612, 7.319, 6.264], [1.074, 8.636, 12.303], [7.721, 10.218, 5.795], [0.664, 5.128, 5.615], [2.115, 6.365, 8.312], [6.062, 6.389, 8.002], [10.591, 3.011, 11.261], [2.249, 4.91, 5.856], [8.604, 1.15, 8.089], [9.87, 1.815, 5.631], [3.212, 3.771, 10.532], [10.102, 8.701, 10.23], [8.837, 6.447, 10.069], [9.361, 3.34, 5.294], [0.924, 1.578, 5.166], [7.606, 2.42, 7.904], [9.434, 7.773, 7.812], [8.337, 8.736, 5.493], [9.896, 7.379, 9.283], [4.711, 6.505, 7.142], [4.788, 1.845, 11.455], [7.852, 10.403, 7.408], [8.204, 2.02, 11.93], [9.651, 4.77, 6.038], [9.295, 4.494, 7.61], [0.684, 6.482, 9.009], [6.132, 10.405, 5.45], [3.072, 6.178, 5.208], [9.472, 5.03, 12.328], [4.128, 8.732, 5.678], [7.008, 7.414, 7.227], [8.808, 6.131, 5.703], [6.715, 4.896, 7.992], [2.352, 7.602, 7.274], [5.236, 0.259, 15.82], [8.712, 0.802, 5.052], [0.953, 3.947, 13.743], [2.51, 1.845, 7.363], [9.028, 1.182, 9.686], [7.028, 5.984, 11.845], [1.514, 5.346, 11.6], [9.236, 1.817, 21.687], [3.45, 6.947, 17.758], [9.146, 10.414, 17.652], [8.153, 8.659, 17.048], [5.618, 3.714, 16.021], [9.206, 3.568, 19.732], [7.85, 3.494, 17.068], [2.448, 5.348, 17.353], [1.551, 8.803, 21.76], [5.303, 8.812, 18.028], [6.274, 8.563, 14.725], [4.412, 7.27, 16.038], [5.36, 5.306, 20.217], [9.239, 8.81, 21.696], [9.203, 10.557, 19.74], [2.169, 9.344, 14.57], [6.48, 3.559, 19.92], [3.99, 1.81, 21.699], [9.208, 7.068, 19.731], [4.868, 1.887, 17.913], [1.236, 7.062, 19.931], [4.115, 3.806, 17.346], [4.964, 5.498, 18.089], [6.187, 5.884, 14.439], [3.991, 8.801, 21.687], [7.95, 7.059, 21.313], [0.462, 3.24, 16.134], [10.616, 5.314, 20.218], [9.485, 5.462, 15.658], [10.343, 5.337, 18.143], [7.944, 3.563, 21.313], [3.956, 7.039, 19.739], [9.487, 6.97, 17.292], [4.027, 10.517, 17.54], [10.616, 8.809, 20.23], [3.95, 10.562, 19.742], [3.951, 3.55, 19.733], [3.989, 5.297, 21.693], [10.616, 1.811, 20.225], [1.549, 1.812, 21.755], [1.546, 5.311, 21.751], [7.947, 10.561, 21.321], [6.387, 7.817, 16.608], [2.417, 0.668, 16.527], [1.228, 3.561, 19.934], [2.7, 10.557, 21.33], [6.8, 8.807, 21.744], [1.229, 10.558, 19.947], [9.701, 3.482, 17.618], [7.535, 4.794, 15.45], [6.795, 5.31, 21.742], [2.728, 8.873, 17.68], [9.236, 5.318, 21.684], [1.262, 5.129, 15.55], [6.661, 1.971, 16.165], [0.739, 7.235, 16.154], [7.498, 0.913, 17.511], [2.699, 7.053, 21.324], [1.245, 9.238, 16.309], [10.266, 1.667, 18.176], [5.359, 1.811, 20.223], [10.475, 8.777, 18.093], [6.797, 1.816, 21.746], [2.64, 5.888, 14.389], [7.413, 0.458, 14.661], [5.367, 8.805, 20.22], [1.798, 2.008, 15.025], [6.475, 10.56, 19.936], [10.847, 1.366, 13.814], [2.7, 3.557, 21.322], [6.482, 7.055, 19.922], [2.888, 3.515, 15.822], [10.198, 10.42, 15.983], [7.937, 2.873, 14.653], [8.949, 1.333, 13.671], [7.493, 6.222, 16.974], [3.748, 8.051, 12.928], [7.942, 0.26, 11.117], [4.397, 6.618, 14.101], [5.317, 0.05, 13.142], [1.854, 10.451, 10.591]]}, "run_times": ["melt and quench of 2 cells with the learned potential PET-MAD, 64 runs (153 atoms): 2,410 to 6,810 s each on 4 vCPUs (AMD EPYC, Intel Xeon).", "r²SCAN relaxation, 128 runs (153 atoms): 100 to 807 s each on 16 vCPUs (AMD EPYC, Intel Xeon).", "HSE06 single point, 4 runs (153 atoms): 536 to 932 s each on 16 vCPUs (AMD EPYC, Intel Xeon)."]}